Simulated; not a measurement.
{"formula": "Mn5V2O8(OH)4", "space_group": "C2/m", "property": "band gap", "method": {"name": "HSE06, without phonons or spin–orbit coupling", "program": "dft", "known_error": "In our tests on 44 magnetic insulators of 3d metals, HSE06 missed the measured gap, mostly an edge of absorption, by 0.7 eV on average, and was usually too wide."}, "notes": ["Whether the gap is direct is judged in the zone of the magnetic cell, which is twice as large as the crystal's primitive cell and folds its bands.", "Excitations within a partly filled d shell can absorb light far below this gap.", "The remaining notes are on the crystal's structure and ground state.", "r²SCAN+U can choose the wrong magnetic order, or give one to a crystal that really has none."], "values": {"band_gap_eV": 2.96, "gap_type": "direct", "least_direct_gap_eV": 2.96, "sizes_of_the_largest_moments_within_atomic_spheres_μB": {"Mn": 4.24}}, "structure": {"cell": {"a": 9.624, "b": 9.55, "c": 5.363, "beta": 97.79}, "sites": [["Mn", "2a", 0, 0, 0], ["Mn", "4g", 0, 0.3486, 0], ["Mn", "4h", 0, 0.1833, 0.5], ["V", "4i", 0.3101, 0, 0.4492], ["O", "4i", 0.1272, 0, 0.3859], ["O", "4i", 0.3763, 0, 0.1656], ["O", "8j", 0.1074, 0.1754, 0.8646], ["O", "8j", 0.1332, 0.3545, 0.3761], ["H", "8j", 0.206, 0.1726, 0.8459]], "relaxed_in": "r²SCAN+U (U = 1.7 eV on Mn and 1 eV on V)", "starting_structure": "a calculated one from the Materials Project"}, "ground_state": {"method": "r²SCAN+U", "program": "dft", "energy_above_hull_meV_per_atom": 0, "band_gap_eV": 1.95, "magnetic_order": "antiferromagnetic"}, "run_times": {"this_property": ["HSE06 single point with band energies (46 atoms, 18 k-points, bands at 6 k-points, spin-polarised): 2.8 min on 32 vCPUs (Intel Xeon)."]}}